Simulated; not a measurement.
{"formula": "Ca2Pd2Ag3", "space_group": "C2/m", "property": "orbital make-up of the electronic states", "method": {"name": "r²SCAN, with Löwdin's projections of the states", "program": "our DFT code", "known_error": "In our tests on 61 crystals, our DFT code and VASP agreed within 0.05 eV on a centre and 1 point on a share nine times in ten, but another choice of orbitals often changes a share by 10 to 60% of itself, and typically moves a centre by 0.1 eV, or by 0.3 for an early metal's d and 0.7 for a metal's p."}, "notes": ["Our DFT code projects the states on free atoms' orbitals, made orthogonal by Löwdin's method, and our own script averages over energy, so counts and shares are approximate.", "A shell's centre is the mean energy of the middle 80% of its filled states, over all its element's atoms, and its marks are the means around their 10% and 90% points. Its count includes its share of the bonds, so a formally empty shell has one too.", "Energies are from the Fermi level, and states are counted down to −12 eV. A shell may have gaps between its marks, so its centre is a mean and needn't be a level. Weight in a distant band can pull a mark far out, and the centre too.", "Densities of states are of both spins, and are converged to about 5%, except beside narrow peaks and in dips. Those at the Fermi level are averaged over about 0.1 eV, so beside a steep edge they take in its tail.", "The empty d shell of Ca is projected on for the shares, and not for the counts.", "The d shell of Ca is wide enough to take in part of the neighbours' states, so its weight at the Fermi level can be too high."], "caution": "Some of these results are doubtful; see the notes after them.", "structure": {"cell": {"a": 9.929, "b": 4.139, "c": 7.113, "beta": 97.05}, "sites": [["Ca", "4i", 0.3776, 0, 0.6659], ["Pd", "4i", 0.0897, 0, 0.6538], ["Ag", "2a", 0, 0, 0], ["Ag", "4i", 0.3108, 0, 0.1088]], "relaxed_in": "r²SCAN", "starting_structure": "a calculated one from the Alexandria database"}, "values": {"filled_shells": {"Pd 4d": {"electrons_per_atom": 9.6, "centre_eV": -2.68, "lower_mark_eV": -4.1, "upper_mark_eV": -1.7}, "Ag 4d": {"electrons_per_atom": 9.9, "centre_eV": -4.81, "lower_mark_eV": -5.7, "upper_mark_eV": -3.5}}, "states_at_the_fermi_level_per_eV_per_atom": 0.32, "mean_states_per_eV_per_atom_in_ranges_from_the_fermi_level": {"−1.5 to 0 eV": 0.31, "−0.3 to 0 eV": 0.32, "0 to 0.3 eV": 0.31, "0 to 1.5 eV": 0.37}, "shares_at_the_fermi_level_percent": {"Ca 3d": 26, "Pd 4d": 13, "Ag 4d": 5, "the rest": 56}, "states_at_the_fermi_level_per_eV_per_atom_of_its_element": {"Ca 3d": 0.29, "Pd 4d": 0.15, "Ag 4d": 0.034}}, "ground_state": {"method": "r²SCAN", "program": "our DFT code", "energy_above_hull_meV_per_atom": 43, "magnetic_order": "none"}, "notes_on_the_results": {"notes": ["Within 1.5 eV of the Fermi level the density of states, per eV and atom and averaged over about 0.1 eV, is highest (0.53) at the lower end of that range. Within 1.5 eV of the Fermi level it is lowest (0.21) at −1.20 eV.", "The rest of the states lies in shells that aren't named, such as most elements' outer s, or in no orbital, as between the atoms. At the Fermi level it is so large that the named shells are a poor description. Most metals' empty p shells aren't projected on, so their neighbours' counts and shares take in part of that weight."]}, "run_times": {"this_property": ["Our DFT code, r²SCAN single point with density of states, 2 runs (7 atoms, 405 k-points, 2,890-point k-mesh for the density of states): 33 to 44 s each on 16 vCPUs (AMD EPYC).", "Of these, the runs added for the analysis of the shells (methods run: r²SCAN) used 8.8 vCPU-minutes.", "Of these, the runs added for the analysis of the Fermi level (methods run: r²SCAN) used 12 vCPU-minutes.", "A calculation may also rest on runs that weren't added for it."]}}